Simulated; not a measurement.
{"formula": "YPt3", "space_group": "Pm-3m", "property": "electron–phonon coupling and superconductivity", "method": {"name": "Harmonic phonons and their coupling to the electrons by linear response in PBEsol, with spin–orbit coupling, and then the isotropic Eliashberg equations, with an assumed μ* of 0.13, the conventional value (arXiv:cond-mat/9604124), which we take at the phonons' root mean square energy", "program": "dft", "known_error": "In our tests on 11 heavy superconductors it gave 0.4 to 3.4 times the measured transition temperatures, and typically 0.8 times."}, "notes": ["The mesh of phonons stands for a supercell 12 Å wide. The electrons' smearing of 0.4 eV, with which the phonons were calculated, can hide a weak charge-density wave. For the sums over the Fermi surface, the phonons and their coupling were interpolated onto a much denser mesh.", "A transition temperature of zero means that none was found down to 0.1 K.", "It's in PBEsol since the DFT code's linear response in r²SCAN doesn't take spin–orbit coupling."], "caution": "Some of these results are doubtful; see the notes after them.", "structure": {"cell": {"a": 4.096}, "sites": [["Y", "1a", 0, 0, 0], ["Pt", "3c", 0, 0.5, 0.5]], "relaxed_in": "r²SCAN", "starting_structure": "a measured one from the Crystallography Open Database"}, "values": {"electron_phonon_coupling_lambda": 0.28, "lambda_by_the_element_that_moves": {"Y": 0.03, "Pt": 0.25}, "three_lowest_branches_share_of_lambda_percent": 42, "most_strongly_coupled_share_of_the_zone_that_gives_half_of_lambda_percent": 45, "superconducting_temperature_K": 0.0, "superconducting_temperature_at_other_mu_star_K": {"0.10": 0, "0.16": 0}, "superconducting_temperature_anisotropic_K": 0.0, "sommerfeld_coefficient_with_phonon_enhancement_mJ_per_K2_per_mol_of_formula_units": 9.9, "states_of_both_spins_at_fermi_level_per_eV_per_atom": 0.82, "plasma_energy_eV": 4.5, "root_mean_square_fermi_speed_1e6_m_per_s": 0.4, "coupling_weighted_logarithmic_mean_phonon_energy_meV": 12, "coupling_weighted_root_mean_square_phonon_energy_meV": 14, "lambda_times_mean_square_phonon_energy_meV2": 51, "phonon_energy_below_which_half_of_lambda_lies_meV": 13, "highest_phonon_energy_meV": 26}, "ground_state": {"method": "r²SCAN", "program": "dft", "energy_above_hull_meV_per_atom": 0, "magnetic_order": "none"}, "notes_on_the_results": {"notes": ["The values aren't for the structure given, but for the one to which it relaxes again in PBEsol without spin–orbit coupling, where its volume is 2.4% smaller.", "The density of states is averaged over much less than 0.1 eV, and a mean over that range differs from it.", "With an eighth of the points on the mesh for the Fermi surface, λ comes out 3% higher. The full mesh's density of states is within 3% of the converged one. The phonons' own mesh wasn't refined. The phonons were calculated directly at none of the wavevectors that would double the primitive cell, so an instability there could be missed."]}, "run_times": {"this_property": ["PBEsol single point (4 atoms, 128 k-points): 4 s on 4 vCPUs (Intel Xeon 6975P-C).", "PBEsol relaxation, 2 runs (4 atoms): 7 s (9×9×9 k-mesh, 6 steps) and 8 s (3,456 k-points, 5 steps) on 4 vCPUs.", "PBEsol+SOC DFPT electron–phonon coupling with its ground state, Boltzmann resistivity and Eliashberg equations (4 atoms, 9×9×9 k-mesh, 3×3×3 q-mesh, 24×24×24 fine k- and q-mesh): 28 min on 60 vCPUs (Intel Xeon).", "Together these used 28 vCPU-hours."]}}